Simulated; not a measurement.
{"series": "Re on Mg's site in different crystals", "what_changes": "the host, in order of its band gap", "about": "These values are gathered from the members' own records, and the series may have further members that aren't given here. A pair of members is compared in the methods that have both. The methods disagree on it if two put it in opposite orders, each by more than any stated margin, and it's otherwise too close to tell if one is within that margin. Signs are counted likewise. A percentage is null where the mean size is within the margin. Agreement between methods doesn't show that they're right.", "quantities": [{"quantity": "the donor level, at which it stops being positive, in eV below the conduction-band bottom", "methods_and_checks": ["Each member is one guest atom in a supercell at one k-point, corrected for the cell's size, and usually by a larger cell in r²SCAN, which in narrow gaps has four. With VASP its structures were searched for in PBEsol and relaxed in r²SCAN, with rVV10 where that is named. The hybrids HSE06 and DD-RSH-CAM, in our DFT code, start mainly from those and from each other's, and r²SCAN's levels are set against HSE06's band edges, so the three aren't independent. Spin–orbit coupling is left out. Where an element has several sites, members may be on different ones. A value that isn't settled is left out, and the members' own records have further doubts. On 104 measured levels r²SCAN was 14% of the gap off on average, which passed our mark. It missed on 3d metals on a site and in Ge. On 105 measured levels HSE06 was 13% of the gap off on average, which passed our mark. It missed on 3d metals on a site, on interstitials and in Ge. On 98 measured levels DD-RSH-CAM was 16% of the gap off on average, which passed our mark. It missed on 3d metals on a site, on interstitials, in Ge, on single acceptors, on interstitial hydrogen and on 3d metals. The tests of the method as it's run here weren't blind: the calculation, and our rules for which values count, were refined after results on those cases had been seen, though nothing was fitted to them. In earlier blind tests against measurement, all three passed our mark on hydrogen and missed it on single donors, and r²SCAN passed it on 3d metals and missed it on single acceptors. A level in the gap is never negative, so the tally of signs says nothing here."], "members": [{"member": "MgZn7Se8 (F-43m)", "r²SCAN": 0.64, "HSE06": 0.86, "DD-RSH-CAM": 1.61}, {"member": "MgZn3Se4 (P-43m)", "r²SCAN": 0.78, "HSE06": 0.98, "DD-RSH-CAM": 1.76}, {"member": "Mg3CdTe4 (P-43m)", "r²SCAN+rVV10": 1.56, "HSE06": 1.75, "DD-RSH-CAM": 2.3}, {"member": "MgZnSe2 (P-4m2)", "r²SCAN+rVV10": 1.16, "HSE06": 1.31, "DD-RSH-CAM": 2.08}, {"member": "MgZnO2 (Pmc2_1)", "r²SCAN": 0.74, "HSE06": 0.63, "DD-RSH-CAM": 0.92}, {"member": "MgO (Fm-3m)", "r²SCAN": 1.95, "HSE06": 1.94, "DD-RSH-CAM": 2.49}, {"member": "MgF2 (P4_2/mnm)", "note": "It has no larger supercell.", "r²SCAN": 2.95, "HSE06": 2.73, "DD-RSH-CAM": 4.23}], "agreement": {"margin": 0.05, "all methods": {"on_each_member's_sign": {"agree": 7, "disagree": 0}, "on_each_pair's_order": {"agree": 19, "disagree": 1, "too_close_to_tell": 1}}, "DD-RSH-CAM against HSE06": {"on_each_member's_sign": {"agree": 7, "disagree": 0}, "on_each_pair's_order": {"agree": 21, "disagree": 0}, "mean_difference": 0.741, "mean_absolute_difference_as_percent_of_the_mean_size": 50.9, "mean_absolute_difference_in_changes_between_members_as_percent_of_their_mean_size": 46.7}, "r²SCAN against HSE06": {"on_each_member's_sign": {"agree": 5, "disagree": 0}, "on_each_pair's_order": {"agree": 8, "disagree": 1, "too_close_to_tell": 1}, "mean_difference": -0.016, "mean_absolute_difference_as_percent_of_the_mean_size": 10.6, "mean_absolute_difference_in_changes_between_members_as_percent_of_their_mean_size": 22.5}, "r²SCAN+rVV10 against HSE06": {"on_each_member's_sign": {"agree": 2, "disagree": 0}, "on_each_pair's_order": {"agree": 1, "disagree": 0}, "mean_difference": -0.17, "mean_absolute_difference_as_percent_of_the_mean_size": 11.1, "mean_absolute_difference_in_changes_between_members_as_percent_of_their_mean_size": 9.1}}}, {"quantity": "the acceptor level, at which it turns negative, in eV above the valence-band top", "methods_and_checks": ["Each member is one guest atom in a supercell at one k-point, corrected for the cell's size, and usually by a larger cell in r²SCAN, which in narrow gaps has four. With VASP its structures were searched for in PBEsol and relaxed in r²SCAN, with rVV10 where that is named. The hybrids HSE06 and DD-RSH-CAM, in our DFT code, start mainly from those and from each other's, and r²SCAN's levels are set against HSE06's band edges, so the three aren't independent. Spin–orbit coupling is left out. Where an element has several sites, members may be on different ones. A value that isn't settled is left out, and the members' own records have further doubts. On 104 measured levels r²SCAN was 14% of the gap off on average, which passed our mark. It missed on 3d metals on a site and in Ge. On 105 measured levels HSE06 was 13% of the gap off on average, which passed our mark. It missed on 3d metals on a site, on interstitials and in Ge. On 98 measured levels DD-RSH-CAM was 16% of the gap off on average, which passed our mark. It missed on 3d metals on a site, on interstitials, in Ge, on single acceptors, on interstitial hydrogen and on 3d metals. The tests of the method as it's run here weren't blind: the calculation, and our rules for which values count, were refined after results on those cases had been seen, though nothing was fitted to them. In earlier blind tests against measurement, all three passed our mark on hydrogen and missed it on single donors, and r²SCAN passed it on 3d metals and missed it on single acceptors. A level in the gap is never negative, so the tally of signs says nothing here."], "members": [{"member": "MgZn7Se8 (F-43m)", "note": "None was found in HSE06 and DD-RSH-CAM. None is counted, though there may be one, in r²SCAN."}, {"member": "MgZn3Se4 (P-43m)", "note": "None was found in each method."}, {"member": "Mg3CdTe4 (P-43m)", "note": "None was found in HSE06.", "r²SCAN+rVV10": 2.72, "DD-RSH-CAM": 3.32}, {"member": "MgZnSe2 (P-4m2)", "note": "None was found in each method."}, {"member": "MgZnO2 (Pmc2_1)", "note": "None was found in r²SCAN and HSE06.", "DD-RSH-CAM": 5.61}, {"member": "MgO (Fm-3m)", "r²SCAN": 5.51, "HSE06": 5.52, "DD-RSH-CAM": 6.98}]}, {"quantity": "formation energy from the elements at 0 K, with the Fermi level in mid-gap, in eV", "methods_and_checks": ["The guest comes from its element at 0 K, and any atom that it replaces returns to its own, so no compound limits their chemical potentials. The Fermi level is in the middle of HSE06's gap, and each method has its own lowest charge there. The elements have r²SCAN's structures and magnetic orders in each method, but for weak moments and moves worth under 0.05 eV, and any change that r²SCAN found in a larger supercell is added in each. Unless it's noted otherwise, the r²SCAN and rev-vdW-DF2 values are VASP's, shifted by our DFT code's difference from it on single points in r²SCAN. The HSE06 value comes from the same code and supercells as its levels, with no dispersion forces. The rev-vdW-DF2 value comes from single points in VASP on r²SCAN's structures and spins, at each charge within 0.5 eV of the lowest in r²SCAN. HSE06's and rev-vdW-DF2's formation energies haven't been checked against measurements."], "members": [{"member": "MgZn7Se8 (F-43m)", "note": "HSE06's value rests on elemental Re, and a hybrid is poorly suited to a metal with partly filled d bands.", "r²SCAN": 5.34, "HSE06": 5.12, "rev-vdW-DF2": 5.34}, {"member": "MgZn3Se4 (P-43m)", "note": "HSE06's value rests on elemental Re, and a hybrid is poorly suited to a metal with partly filled d bands.", "r²SCAN": 5.38, "HSE06": 5.14, "rev-vdW-DF2": 5.36}, {"member": "Mg3CdTe4 (P-43m)", "note": "The charge in mid-gap is 0 in r²SCAN+rVV10, 0 in HSE06, +1 in rev-vdW-DF2. HSE06's value rests on elemental Re, and a hybrid is poorly suited to a metal with partly filled d bands.", "r²SCAN+rVV10": 5.61, "HSE06": 5.05, "rev-vdW-DF2": 5.7}, {"member": "MgZnSe2 (P-4m2)", "note": "HSE06's value rests on elemental Re, and a hybrid is poorly suited to a metal with partly filled d bands.", "r²SCAN+rVV10": 5.7, "HSE06": 5.29, "rev-vdW-DF2": 5.58}, {"member": "MgZnO2 (Pmc2_1)", "note": "HSE06's value rests on elemental Re, and a hybrid is poorly suited to a metal with partly filled d bands. The shift of VASP's values is 0.60 eV downwards.", "r²SCAN": 5.08, "HSE06": 5.0, "rev-vdW-DF2": 5.23}, {"member": "MgO (Fm-3m)", "note": "HSE06's value rests on elemental Re, and a hybrid is poorly suited to a metal with partly filled d bands. The shift of VASP's values is 0.34 eV downwards.", "r²SCAN": 5.86, "HSE06": 5.59, "rev-vdW-DF2": 6.24}, {"member": "MgF2 (P4_2/mnm)", "note": "It has no larger supercell.", "r²SCAN": 8.24, "rev-vdW-DF2": 8.74}], "agreement": {"margin": 0.1, "all methods": {"on_each_member's_sign": {"agree": 7, "disagree": 0}, "on_each_pair's_order": {"agree": 14, "disagree": 1, "too_close_to_tell": 4}}, "HSE06 against rev-vdW-DF2": {"on_each_member's_sign": {"agree": 6, "disagree": 0}, "on_each_pair's_order": {"agree": 10, "disagree": 1, "too_close_to_tell": 4}, "mean_difference": -0.377, "mean_absolute_difference_as_percent_of_the_mean_size": 6.8, "mean_absolute_difference_in_changes_between_members_as_percent_of_their_mean_size": 55.1}, "r²SCAN against rev-vdW-DF2": {"on_each_member's_sign": {"agree": 5, "disagree": 0}, "on_each_pair's_order": {"agree": 9, "disagree": 0, "too_close_to_tell": 1}, "mean_difference": -0.202, "mean_absolute_difference_as_percent_of_the_mean_size": 3.4, "mean_absolute_difference_in_changes_between_members_as_percent_of_their_mean_size": 17.9}, "r²SCAN+rVV10 against rev-vdW-DF2": {"on_each_member's_sign": {"agree": 2, "disagree": 0}, "on_each_pair's_order": {"agree": 0, "disagree": 0, "too_close_to_tell": 1}, "mean_difference": 0.015, "mean_absolute_difference_as_percent_of_the_mean_size": 1.9, "mean_absolute_difference_in_changes_between_members_as_percent_of_their_mean_size": 175.0}}}]}